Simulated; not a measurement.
{"formula": "ZrF4", "space_group": "P4_2/m", "property": "Raman spectrum", "method": {"name": "harmonic modes at Γ, from force constants, Born charges and Raman tensors by perturbation theory in r²SCAN, with Placzek's formula for a powder's areas at 532 nm and 300 K, off resonance", "program": "The DFT code, with our own scripts for the modes, their symmetries and their areas", "known_error": "In our tests on 40 insulators, half of 110 measured Raman lines were met within 1.4%, and nine in ten within 7%; the line of largest area was the one that is measured strongest in 8 of 10 crystals (whose spectra we took from memory), and no efficiency was set against a measured one."}, "notes": ["Strongest means of largest area. Widths aren't calculated, and a narrow line may stand taller.", "Only a few kinds of bond are examined in naming a mode's motion, so it may also stretch others.", "The remaining notes are on the crystal's structure and ground state.", "The gap of a halide in r²SCAN is typically 25 to 35% too narrow, by our tests."], "caution": "Some of these results are doubtful; see the notes after them.", "structure": {"cell": {"a": 7.917, "c": 7.73}, "sites": [["Zr", "8k", 0.1804, 0.3173, 0.2301], ["F", "4i", 0, 0.5, 0.2982], ["F", "4j", 0.1646, 0.4617, 0], ["F", "4j", 0.2082, 0.1715, 0], ["F", "4j", 0.3188, 0.8046, 0], ["F", "8k", 0.0597, 0.7886, 0.1928], ["F", "8k", 0.2968, 0.5638, 0.2871]], "relaxed_in": "r²SCAN", "starting_structure": "a measured one from the Crystallography Open Database"}, "values": {"lines_allowed_by_symmetry": 46, "strongest_line_cm-1": 501, "strongest_line_percent_of_area": 16, "strongest_line_efficiency_1e-9_per_cm_per_sr": 13, "total_efficiency_1e-9_per_cm_per_sr": 80, "lines": [{"frequency_cm-1": 74, "symmetry": "Eg", "area_percent_of_strongest": 8, "kinetic_energy_and_motion": "Zr 63%, F 37%"}, {"frequency_cm-1": 85, "symmetry": "Eg", "area_percent_of_strongest": 5, "kinetic_energy_and_motion": "Zr 65%, F 35%"}, {"frequency_cm-1": 94, "symmetry": "Bg", "area_percent_of_strongest": "<1", "kinetic_energy_and_motion": "Zr 62%, F 38%"}, {"frequency_cm-1": 114, "symmetry": "Ag", "area_percent_of_strongest": "<1", "kinetic_energy_and_motion": "F 96%"}, {"frequency_cm-1": 117, "symmetry": "Bg", "area_percent_of_strongest": 1, "kinetic_energy_and_motion": "F 100%"}, {"frequency_cm-1": 122, "symmetry": "Bg", "area_percent_of_strongest": 1, "kinetic_energy_and_motion": "F 92%"}, {"frequency_cm-1": 130, "symmetry": "Ag", "area_percent_of_strongest": 1, "kinetic_energy_and_motion": "F 72%, Zr 28%"}, {"frequency_cm-1": 164, "symmetry": "Ag", "area_percent_of_strongest": 22, "kinetic_energy_and_motion": "F 72%, Zr 28%"}, {"frequency_cm-1": 178, "symmetry": "Eg", "area_percent_of_strongest": 3, "kinetic_energy_and_motion": "F 69%, Zr 31%"}, {"frequency_cm-1": 178, "symmetry": "Bg", "area_percent_of_strongest": 9, "kinetic_energy_and_motion": "F 97%"}, {"frequency_cm-1": 179, "symmetry": "Ag", "area_percent_of_strongest": "<1", "kinetic_energy_and_motion": "F 92%"}, {"frequency_cm-1": 192, "symmetry": "Bg", "area_percent_of_strongest": 1, "kinetic_energy_and_motion": "F 79%, Zr 21%"}, {"frequency_cm-1": 197, "symmetry": "Eg", "area_percent_of_strongest": 70, "kinetic_energy_and_motion": "F 86%"}, {"frequency_cm-1": 208, "symmetry": "Ag", "area_percent_of_strongest": 1, "kinetic_energy_and_motion": "F 74%, Zr 26%"}, {"frequency_cm-1": 215, "symmetry": "Eg", "area_percent_of_strongest": 23, "kinetic_energy_and_motion": "F 81%, Zr 19%"}, {"frequency_cm-1": 221, "symmetry": "Bg", "area_percent_of_strongest": 1, "kinetic_energy_and_motion": "F 72%, Zr 28%"}, {"frequency_cm-1": 238, "symmetry": "Ag", "area_percent_of_strongest": 29, "kinetic_energy_and_motion": "F 100%"}, {"frequency_cm-1": 247, "symmetry": "Bg", "area_percent_of_strongest": 12, "kinetic_energy_and_motion": "F 93%"}, {"frequency_cm-1": 254, "symmetry": "Ag", "area_percent_of_strongest": 28, "kinetic_energy_and_motion": "F 91%"}, {"frequency_cm-1": 257, "symmetry": "Bg", "area_percent_of_strongest": 1, "kinetic_energy_and_motion": "F 67%, Zr 33%"}, {"frequency_cm-1": 258, "symmetry": "Eg", "area_percent_of_strongest": 4, "kinetic_energy_and_motion": "F 85%, Zr 15%"}, {"frequency_cm-1": 266, "symmetry": "Ag", "area_percent_of_strongest": "<1", "kinetic_energy_and_motion": "F 78%, Zr 22%"}, {"frequency_cm-1": 277, "symmetry": "Bg", "area_percent_of_strongest": 4, "kinetic_energy_and_motion": "F 98%"}, {"frequency_cm-1": 281, "symmetry": "Eg", "area_percent_of_strongest": 6, "kinetic_energy_and_motion": "Zr 63%, F 37%"}, {"frequency_cm-1": 297, "symmetry": "Bg", "area_percent_of_strongest": 6, "kinetic_energy_and_motion": "F 99%"}, {"frequency_cm-1": 308, "symmetry": "Ag", "area_percent_of_strongest": 1, "kinetic_energy_and_motion": "Zr 58%, F 42%"}, {"frequency_cm-1": 338, "symmetry": "Eg", "area_percent_of_strongest": 60, "kinetic_energy_and_motion": "F 98%; stretches Zr–F"}, {"frequency_cm-1": 339, "symmetry": "Ag", "area_percent_of_strongest": 10, "kinetic_energy_and_motion": "F 64%, Zr 36%"}, {"frequency_cm-1": 350, "symmetry": "Bg", "area_percent_of_strongest": "<1", "kinetic_energy_and_motion": "F 96%"}, {"frequency_cm-1": 353, "symmetry": "Ag", "area_percent_of_strongest": 6, "kinetic_energy_and_motion": "F 95%"}, {"frequency_cm-1": 369, "symmetry": "Ag", "area_percent_of_strongest": "<1", "kinetic_energy_and_motion": "F 98%"}, {"frequency_cm-1": 382, "symmetry": "Bg", "area_percent_of_strongest": 7, "kinetic_energy_and_motion": "Zr 53%, F 47%"}, {"frequency_cm-1": 385, "symmetry": "Ag", "area_percent_of_strongest": 13, "kinetic_energy_and_motion": "F 95%; stretches Zr–F"}, {"frequency_cm-1": 386, "symmetry": "Eg", "area_percent_of_strongest": 56, "kinetic_energy_and_motion": "F 95%; stretches Zr–F"}, {"frequency_cm-1": 402, "symmetry": "Eg", "area_percent_of_strongest": 6, "kinetic_energy_and_motion": "F 93%; stretches Zr–F"}, {"frequency_cm-1": 407, "symmetry": "Ag", "area_percent_of_strongest": 61, "kinetic_energy_and_motion": "F 76%, Zr 24%; stretches Zr–F"}, {"frequency_cm-1": 418, "symmetry": "Bg", "area_percent_of_strongest": "<1", "kinetic_energy_and_motion": "F 62%, Zr 38%; stretches Zr–F"}, {"frequency_cm-1": 420, "symmetry": "Eg", "area_percent_of_strongest": 3, "kinetic_energy_and_motion": "F 97%; stretches Zr–F"}, {"frequency_cm-1": 435, "symmetry": "Eg", "area_percent_of_strongest": 10, "kinetic_energy_and_motion": "F 95%; stretches Zr–F"}, {"frequency_cm-1": 456, "symmetry": "Bg", "area_percent_of_strongest": "<1", "kinetic_energy_and_motion": "F 83%, Zr 17%; stretches Zr–F"}, {"frequency_cm-1": 459, "symmetry": "Ag", "area_percent_of_strongest": 23, "kinetic_energy_and_motion": "F 61%, Zr 39%; stretches Zr–F"}, {"frequency_cm-1": 471, "symmetry": "Eg", "area_percent_of_strongest": 2, "kinetic_energy_and_motion": "F 93%; stretches Zr–F"}, {"frequency_cm-1": 501, "symmetry": "Ag", "area_percent_of_strongest": 100, "kinetic_energy_and_motion": "F 95%; stretches Zr–F"}, {"frequency_cm-1": 511, "symmetry": "Bg", "area_percent_of_strongest": 4, "kinetic_energy_and_motion": "F 85%, Zr 15%; stretches Zr–F"}, {"frequency_cm-1": 616, "symmetry": "Eg", "area_percent_of_strongest": "<1", "kinetic_energy_and_motion": "F 100%; stretches Zr–F"}, {"frequency_cm-1": 616, "symmetry": "Bg", "area_percent_of_strongest": 5, "kinetic_energy_and_motion": "F 93%; stretches Zr–F"}], "optical_modes_by_where_symmetry_allows_them": {"Raman": "16Ag + 16Bg + 14Eg", "infrared": "12Au + 16Eu", "neither Raman nor infrared": "13Bu"}, "mean_electronic_permittivity": 2.71}, "ground_state": {"method": "r²SCAN", "program": "dft", "energy_above_hull_meV_per_atom": 0, "magnetic_order": "none"}, "notes_on_the_results": {"notes": ["The line at 197 cm⁻¹ is 70% as strong as the strongest, so the calculation's error could make them change places.", "In the vibration at 501 cm⁻¹, with the largest move of an atom taken as 0.1 Å, the first-order changes of length include −0.01 to +0.06 Å for Zr–F (2.04 to 2.20 Å long, and changing most at 2.12).", "For the three strongest lines, the sites with at least 15% of the kinetic energy are: F2 (52%) and F3 (41%) in the Ag line at 501 cm⁻¹; F6 (65%) in the Eg line at 197 cm⁻¹; F6 (25%), F5 (24%), Zr (24%) and F3 (16%) in the Ag line at 407 cm⁻¹. An element's sites are numbered in the structure's order.", "A separate calculation of its harmonic spectrum, by frozen waves, found no imaginary mode at its own wavevectors."]}, "run_times": {"this_property": ["r²SCAN DFPT Γ-point phonons, permittivity and Born charges with their ground state (40 atoms, 3×3×3 k-mesh, further k-points of its own for the field's response): 1.8 min on 16 vCPUs (AMD EPYC).", "r²SCAN DFPT Raman tensors and χ⁽²⁾ with their ground state (40 atoms, 2×2×2 k-mesh, 3×3×3 k-mesh for the density and further k-points of its own for the field's response): 3.6 min on 16 vCPUs (Intel Xeon).", "Together these used 87 vCPU-minutes."]}}